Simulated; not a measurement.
{"title": "Selective deposition: binding and first reactions of SiMe₃(NMe₂) [(dimethylamino)trimethylsilane] on 4H-SiC(0001), with one OH on each top Si atom", "notation": "A star marks what is bound to the surface. Me is methyl and NMe₂ is dimethylamido.", "series": [{"series": "Selective deposition: SiMe₃(NMe₂) [(dimethylamino)trimethylsilane] on each surface", "what_changes": "the surface"}, {"series": "Selective deposition: each inhibitor on 4H-SiC(0001), with one OH on each top Si atom", "what_changes": "the inhibitor"}], "method": {"slab": "The slab was cut from the bulk crystal, with 4 bilayers and an H-capped back. The lowest bilayer and its H are held. The best arrangements from annealing with the learned potential PET-MAD-S were at most 0.01 eV lower in DFT. For this record DFT relaxed all but the 36 held atoms of the slab's 132 (Si₄₈C₄₈H₂₄O₁₂), in a periodic cell of 10.65 by 10.65 Å at 120° (0.98 nm²) that is 32.5 Å high.", "dft": "Plane-wave PAW DFT, with a cutoff of 540 eV (around which the plane waves fade out), the Γ point alone, Gaussian smearing of 0.01 eV and a dipole correction. Each gas is one molecule in a box, at the same cutoff. Structures were converged on r²SCAN+rVV10's own forces, to 0.03 eV/Å unless a doubt says otherwise, by our optimiser, in which a learned potential only chooses the next point. Each energy is then a single point with a search for lower electronic states, magnetic ones included. The values in HSE06-D3(BJ), optB88-vdW, rev-vdW-DF2 and ωB97M-V are such single points on r²SCAN+rVV10's structures, and not those methods' own minima or saddles.", "search_for_poses": "Poses of the whole molecule were proposed by the learned potential PET-MAD-S 1.6.0 and another learned potential, from 240 starts and by brief heating. DFT relaxed 6 of the lowest. The bound state is the lowest that stayed whole, of those and of the reactions' own starts, and a lower one may exist.", "search_for_reactions": "The sorts of reaction were chosen by rule, from the molecule's groups and the face's sites. Each was searched with the potential PET-MAD (PET-MAD-S 1.6, learned from r²SCAN without spin), with D3(BJ) added, from many docked starts at a few sites of each kind and from the lowest poses, by climbing from half-made bonds and by driving them. A second search with a learned potential proposed further paths. DFT followed the likeliest paths of the likeliest sorts, going by their tops and by how firmly their products are held. A product is its own path's, and a lower one may lie at another site. A saddle has a negative curvature in DFT, and was followed down on both sides. No barrier was searched for between the gas, the bound state and a path's own start. A lower path, or another reaction altogether, may exist.", "warnings": "The optimiser's points go through the program's interface for dynamics, which can warn of a trajectory's energy whenever the search jumps to an unrelated structure. A real change of electronic state at a given structure shows against its single point, and is then listed as a doubt.", "states": "All of these are r²SCAN+rVV10's, unless a key names another method. An atom's number is its place in the cell, and a bonded neighbour is any atom within about 1.3 times the sum of the covalent radii, which at a saddle can be a mere contact. Energies count from the surface before the step, with any arriving gas far away. An imaginary wavenumber is from DFT's curvature along a direction that the optimiser's model gave, so its size is a lower limit. A slab's gap and edges are those of the whole thin slab at its k-points, surface states and underside included, so they aren't the material's own. Where a molecule has no bound empty level, its LUMO is a state of its box. The dipole is the whole cell's, and is positive where its positive end is on top. Lists of vibrations hold the other atoms still, and so can give a smaller imaginary one. Positions are those of the molecule and the atoms that hold it, with the vacuum along +z."}, "known_errors": ["This method's transition states missed our check against measurements: r²SCAN+rVV10 put 18 of 19, mostly of small molecules on silicon and metals, lower against the gas than experiments do, and was off by 0.38 eV on average (76% of their mean size, or 3.7 decades in a rate at 250 °C), and rev-vdW-DF2 by 0.30 eV (59%). A second check judged r²SCAN+rVV10's mean errors by pass marks that we fixed beforehand. Its measurements are mostly of small molecules, and its desorptions mostly of weakly bound ones, near 200 K. The 55 free-energy barriers to desorption from metals were 22% off, mostly too high, which passes, but is no better than guessing one value for all (rev-vdW-DF2 was 30% off, mostly too low, and misses). Without Au and Ag r²SCAN+rVV10's error is 32%, which would miss. The 31 on bare oxides and graphite were 18% off, which passes (rev-vdW-DF2 was 29% off, and misses). The 20 prefactors of desorption were 1.5 decades off, mostly too high, which only just passes, but is no better than guessing one value for all. The 16 free-energy barriers to a first reaction on metals were 26% off, mostly too low, which misses (rev-vdW-DF2 was 26% off, mostly too low, and misses). The 14 free-energy barriers to a layer's decomposition on metals were 51% off, mostly too high, which misses, and is no better than guessing one value for all (rev-vdW-DF2 was 50% off, and misses). The worst was four times too high, in a perfect layer that left its fragments no free site, and 3 more layers gave no value. The 10 chances that a precursor reacts at a collision were 4.2 decades off, too high in 8, which misses, and is no better than guessing one value for all (rev-vdW-DF2 was 4.0 decades off, too high in 8, and misses). About half of those references are our estimates from the dose that saturates a face, whereas the calculation is for its best site. The 12 chances that H₂ or CH₄ reacts at a collision with a metal were 1.6 decades off, too high in 12, which passes (rev-vdW-DF2 was 1.0 decades off, too high in 10, and passes). The 43 full layers' densities were 27% off, which misses. On metals the outcome was right for 42 of 43 molecules that react on heating, and 18 of 27 that leave whole, which misses. Another 5 of its slowest cases hadn't ended. No rate was checked for a precursor of Mo, Ru or Hf, on a native oxide, or for any precursor on a layer.", "In r²SCAN+rVV10, 39 bound states moved by 0.02 eV on average (1% of the binding), and by 0.2 eV at most. The tops of 34 fastest reactions moved by 0.11 eV (11% of the barrier): four were lower by 0.1 to 0.5 eV, and three were higher, the worst by 0.8 and 1.2 eV. Once a slower reaction's top fell by 0.5 eV, which made it the fastest. Both searches share their potentials and their rules for sites, so they can miss the same path.", "Outside the rates, energies are electronic ones, extrapolated to no smearing, with no zero-point, thermal or entropy terms and no spin–orbit coupling. They hold for this slab and coverage, and the slab's size wasn't varied for this case.", "The face is one ideal slab, without steps, defects or impurities other than any that its description names, and it carries one such molecule in each cell.", "These are calculated steps on ideal slabs, and no forecast of whether or where a film grows, even where the methods agree. A rule that we built on such steps called 22 of 50 published cases of selective deposition rightly (44%), where always saying “no selectivity” gets 25."], "doubts": ["The full, ordered layer is an idealised ending. It ends on a hexagonally stacked bilayer, which is one of this polytype's two sorts of terrace."], "binding": {"value": {"quantity": "adsorption energy, which is negative where it binds. With its sign turned it's the barrier to desorption, if none lies in the way of adsorption", "eV": {"r²SCAN+rVV10": -0.64, "HSE06-D3(BJ)": -0.63, "optB88-vdW": -0.77, "rev-vdW-DF2": -0.55, "ωB97M-V": -0.68}, "agreement": "The slab's 5 methods with dispersion agree on the sign, and span 0.22 eV, or 34% of r²SCAN+rVV10's value."}, "relaxed_poses_above_the_lowest_in_r²SCAN+rVV10_eV": "0.00, 0.01, 0.04, 0.05, 0.07, 0.09. These are the relaxations' own energies, before any search for a lower magnetic state.", "held_by": "1 hydrogen bond between its N and the face's H", "shortest_distances_Å": {"its N to the face's H": 2.0}, "states": {"the surface alone": {"bonded_neighbours_Å": {"O109": "H110 0.97, Si85 1.65", "H118": "O117 0.97"}, "bader_charges_e": {"O109": -1.46, "H118": 0.63}, "gap_eV": {"r²SCAN+rVV10": 2.78, "HSE06-D3(BJ)": 3.37}, "band_edges_from_the_vacuum_eV": {"r²SCAN+rVV10": {"highest_filled": -5.78, "lowest_empty": -3.0}, "HSE06-D3(BJ)": {"highest_filled": -6.28, "lowest_empty": -2.91}}, "dipole_e_Å": -0.86}, "the free molecule": {"bonded_neighbours_Å": {"Si133": "N147 1.73, C134 1.87, C138 1.87, C142 1.88", "H135": "C134 1.09", "N147": "C146 1.45, C148 1.45, Si133 1.73"}, "bader_charges_e": {"Si133": 3.02, "H135": 0.0, "N147": -1.51}, "homo_lumo_gap_eV": {"r²SCAN+rVV10": 4.76, "HSE06-D3(BJ)": 5.12}}, "the bound molecule": {"bonded_neighbours_Å": {"O109": "H110 0.97, Si85 1.64", "H118": "O117 0.98", "Si133": "N147 1.76, C134 1.86, C142 1.87, C138 1.88", "H135": "C134 1.09", "N147": "C146 1.46, C148 1.46, Si133 1.76"}, "bader_charges_e": {"O109": -1.46, "H118": 0.64, "Si133": 3.0, "H135": 0.04, "N147": -1.47, "sum over the atoms from the gas": 0.05}, "gap_eV": {"r²SCAN+rVV10": 2.78, "HSE06-D3(BJ)": 3.37}, "dipole_e_Å": -0.66}}, "vibrations": {"method": "r²SCAN+rVV10, harmonic, with imaginary wavenumbers written as negative", "moving_atoms": "C5H16NSi", "zero_point_energy_less_the_reactants_eV": 0.03, "wavenumbers_per_cm": [3287, 3130, 3117, 3096, 3095, 3095, 3092, 3090, 3089, 3030, 3022, 3020, 3019, 3013, 2940, 2935, 1512, 1497, 1491, 1479, 1475, 1464, 1455, 1453, 1449, 1447, 1439, 1424, 1275, 1269, 1264, 1259, 1167, 1162, 1112, 1071, 964, 881, 860, 851, 829, 766, 747, 722, 695, 681, 674, 655, 585, 400, 345, 329, 277, 258, 243, 225, 216, 194, 181, 178, 163, 149, 100, 85, 75, 61, 39, 31, 25]}, "positions_Å": "Si85 -2.66 4.63 15.27; O109 -2.61 4.69 16.91; H110 -3.44 5.02 17.29; O117 0.24 6.10 16.91; H118 -0.43 5.95 17.61; Si133 -1.87 5.18 20.42; C134 -1.92 3.41 19.87; H135 -2.09 3.35 18.79; H136 -1.00 2.87 20.11; H137 -2.74 2.88 20.37; C138 -1.64 5.24 22.28; H139 -2.49 4.79 22.79; H140 -1.54 6.27 22.65; H141 -0.75 4.69 22.59; C142 -3.45 6.09 19.98; H143 -3.58 6.98 20.60; H144 -4.32 5.44 20.16; H145 -3.47 6.39 18.94; C146 -0.48 7.44 19.82; N147 -0.54 6.00 19.61; C148 0.78 5.40 19.83; H149 -1.44 7.90 19.58; H150 0.27 7.88 19.16; H151 -0.21 7.72 20.85; H152 0.78 4.36 19.52; H153 1.11 5.46 20.88; H154 1.52 5.94 19.23"}, "reactions": [{"sort": "exchange of its NMe₂ with the face's O–H", "equation": "O–H* + SiMe₃(NMe₂) → O–SiMe₃* + HNMe₂", "reacting_bonds": {"where_the_path's_search_began": "at an OH bonded to one Si, with the proton of a neighbour, an OH bonded to one Si", "bonds_to_form": ["H122–N147", "Si133–O117"], "bonds_to_break": ["O121–H122"], "pairs_that_the_search_drew_together": ["H118–O121"], "bonds_free_to_break_or_stay": ["Si133–N147", "O117–H118"]}, "outcome": "One saddle was found on the path.", "doubts": ["Some of these results are doubtful; see the notes after them."], "clusters": "A value “on a cluster” is the slab's in ωB97M-V, plus the named method's less ωB97M-V's on C6H23NO2Si3, which is cut from each structure around the reacting atoms, with H on its 6 cut bonds. A gas is its own cluster. Those runs are the DFT code's, all-electron and scalar-relativistic, with the functionals in x2c-TZVPPall with added diffuse functions, and with no counterpoise correction. CCSD(T) is on restricted Hartree–Fock orbitals, with a frozen core and frozen natural orbitals, in x2c-TZVPPall, and MP2 adds the step to x2c-QZVPPall with diffuse functions, without extrapolating. Whatever the cluster leaves out, such as most of a molecule's binding by dispersion, stays the hybrid's. As a test of the cut, the change from r²SCAN+rVV10 to ωB97M-V in the reaction energy differs by 0.08 eV between cluster and slab, or 19% of that value.", "values": [{"quantity": "barrier, from the bound molecule to the highest saddle", "eV": {"r²SCAN+rVV10": 1.6, "HSE06-D3(BJ)": 1.64, "optB88-vdW": 1.62, "rev-vdW-DF2": 1.62, "ωB97M-V": 1.61}, "agreement": "The slab's 5 methods with dispersion span 0.04 eV, or 2% of r²SCAN+rVV10's value."}, {"quantity": "energy of the highest saddle, from the reactants apart", "eV": {"r²SCAN+rVV10": 0.96, "CCSD(T) on a cluster": 0.9, "HSE06-D3(BJ)": 1.01, "optB88-vdW": 0.85, "rev-vdW-DF2": 1.07, "ωB97M-V": 0.92}, "agreement": "The slab's 5 methods with dispersion agree on the sign, and span 0.22 eV, or 23% of r²SCAN+rVV10's value."}, {"quantity": "reaction energy with all the products on the surface, from the reactants apart", "eV": {"r²SCAN+rVV10": -0.8, "CCSD(T) on a cluster": -0.89, "HSE06-D3(BJ)": -0.79, "optB88-vdW": -0.9, "rev-vdW-DF2": -0.59, "ωB97M-V": -0.88}, "agreement": "The slab's 5 methods with dispersion agree on the sign, and span 0.31 eV, or 39% of r²SCAN+rVV10's value."}, {"quantity": "reaction energy with the by-product in the gas, from the reactants apart", "eV": {"r²SCAN+rVV10": -0.4, "CCSD(T) on a cluster": -0.48, "HSE06-D3(BJ)": -0.43, "optB88-vdW": -0.43, "rev-vdW-DF2": -0.27, "ωB97M-V": -0.47}, "agreement": "The slab's 5 methods with dispersion agree on the sign, and span 0.20 eV, or 50% of r²SCAN+rVV10's value."}, {"quantity": "desorption energy of the by-product, which includes the surface's relaxation afterwards, with no barrier searched for", "eV": {"r²SCAN+rVV10": 0.39, "CCSD(T) on a cluster": 0.41, "HSE06-D3(BJ)": 0.36, "optB88-vdW": 0.47, "rev-vdW-DF2": 0.32, "ωB97M-V": 0.42}, "agreement": "The slab's 5 methods with dispersion agree on the sign, and span 0.15 eV, or 38% of r²SCAN+rVV10's value."}], "states": [{"state": "the path's start", "is": "a minimum", "energy_eV": -0.32, "lengths_Å": {"H122–N147": 1.13, "Si133–O117": 3.5, "O121–H122": 2.97, "H118–O121": 0.97, "Si133–N147": 1.83, "O117–H118": 3.98}, "bonded_neighbours_Å": {"O117": "Si89 1.60", "H118": "O121 0.97", "O121": "H118 0.97, Si91 1.65", "H122": "N147 1.13", "Si133": "N147 1.83, C142 1.85, C134 1.86, C138 1.87", "N147": "H122 1.13, C146 1.49, C148 1.49, Si133 1.83"}, "bader_charges_e": {"O117": -1.55, "H118": 0.62, "O121": -1.46, "H122": 0.56, "Si133": 2.98, "N147": -1.41, "sum over the atoms from the gas": 0.27}, "gap_eV": {"r²SCAN+rVV10": 2.77, "HSE06-D3(BJ)": 3.36}, "dipole_e_Å": -0.08}, {"state": "the saddle", "is": "a saddle", "energy_eV": 0.96, "lengths_Å": {"H122–N147": 1.02, "Si133–O117": 1.87, "O121–H122": 1.88, "H118–O121": 0.97, "Si133–N147": 2.08, "O117–H118": 3.79}, "angles_deg": {"O121–H122–N147": 133, "Si133–N147–H122": 106, "N147–Si133–O117": 83, "H118–O117–Si133": 96}, "imaginary_wavenumber_per_cm": 61, "bonded_neighbours_Å": {"O117": "Si89 1.64, Si133 1.87", "H118": "O121 0.97", "O121": "H118 0.97, Si91 1.64", "H122": "N147 1.02", "Si133": "O117 1.87, C134 1.89, C142 1.92, C138 1.95, N147 2.08", "N147": "H122 1.02, C148 1.47, C146 1.48, Si133 2.08"}, "bader_charges_e": {"O117": -1.65, "H118": 0.62, "O121": -1.47, "H122": 0.46, "Si133": 2.99, "N147": -1.2}, "gap_eV": {"r²SCAN+rVV10": 2.75, "HSE06-D3(BJ)": 3.34}, "dipole_e_Å": -0.72}, {"state": "the path's end", "is": "a minimum", "energy_eV": -0.8, "lengths_Å": {"H122–N147": 1.01, "Si133–O117": 1.67, "O121–H122": 2.58, "H118–O121": 0.97, "Si133–N147": 4.18, "O117–H118": 3.37}, "bonded_neighbours_Å": {"O117": "Si89 1.63, Si133 1.67", "H118": "O121 0.97", "O121": "H118 0.97, Si91 1.64", "H122": "N147 1.01", "Si133": "O117 1.67, C138 1.86, C134 1.87, C142 1.88", "N147": "H122 1.01, C148 1.45, C146 1.45"}, "bader_charges_e": {"O117": -1.7, "H118": 0.62, "O121": -1.45, "H122": 0.37, "Si133": 3.05, "N147": -1.06}, "gap_eV": {"r²SCAN+rVV10": 2.25, "HSE06-D3(BJ)": 3.06}, "dipole_e_Å": -0.86}, {"state": "the surface after the step", "is": "a minimum", "lengths_Å": {"Si133–O117": 1.66, "H118–O121": 0.97, "O117–H118": 3.45}, "bonded_neighbours_Å": {"O117": "Si89 1.63, Si133 1.66", "H118": "O121 0.97", "O121": "H118 0.97, Si91 1.64", "Si133": "O117 1.66, C138 1.86, C134 1.87, C142 1.87"}, "bader_charges_e": {"O117": -1.7, "H118": 0.62, "O121": -1.45, "Si133": 3.05}, "gap_eV": {"r²SCAN+rVV10": 2.77, "HSE06-D3(BJ)": 3.36}, "band_edges_from_the_vacuum_eV": {"r²SCAN+rVV10": {"highest_filled": -5.64, "lowest_empty": -2.87}, "HSE06-D3(BJ)": {"highest_filled": -6.13, "lowest_empty": -2.77}}, "dipole_e_Å": -0.78}, {"state": "the leaving gas", "is": "a molecule of C₂H₇N", "lengths_Å": {"H122–N147": 1.01}, "bonded_neighbours_Å": {"H122": "N147 1.01", "N147": "H122 1.01, C146 1.45, C148 1.45"}, "bader_charges_e": {"H122": 0.34, "N147": -1.03}, "homo_lumo_gap_eV": {"r²SCAN+rVV10": 5.14, "HSE06-D3(BJ)": 5.58}}], "vibrations_at_its_top": {"method": "r²SCAN+rVV10, harmonic, with imaginary wavenumbers written as negative", "moving_atoms": "C5H18NO3Si", "zero_point_energy_less_the_reactants_eV": 0.23, "wavenumbers_per_cm": [3581, 3561, 3428, 3175, 3172, 3154, 3132, 3114, 3107, 3094, 3087, 3084, 3061, 3030, 3021, 3015, 3010, 3001, 1556, 1529, 1513, 1503, 1492, 1487, 1477, 1470, 1461, 1456, 1448, 1427, 1421, 1307, 1275, 1263, 1237, 1234, 1125, 1093, 1077, 1057, 1025, 1023, 913, 880, 848, 823, 777, 765, 750, 729, 713, 706, 677, 617, 597, 566, 545, 514, 484, 471, 437, 386, 371, 346, 335, 331, 308, 296, 280, 271, 259, 250, 246, 238, 227, 215, 203, 180, 169, 145, 105, 68, 55, -61]}, "positions_Å": {"the saddle": "Si89 0.01 6.16 15.51; Si91 2.70 4.61 15.21; O117 -0.01 6.17 17.16; H118 3.61 5.04 17.14; O121 2.86 4.51 16.84; H122 1.41 4.55 18.04; Si133 -0.18 6.29 19.02; C134 -1.60 5.13 19.48; H135 -1.65 4.20 18.92; H136 -1.51 4.89 20.54; H137 -2.56 5.64 19.36; C138 0.57 6.77 20.76; H139 -0.23 7.27 21.31; H140 1.39 7.50 20.69; H141 0.92 5.95 21.38; C142 -0.98 8.04 19.03; H143 -0.26 8.81 19.33; H144 -1.69 7.99 19.86; H145 -1.58 8.34 18.18; C146 2.66 5.37 19.39; N147 1.32 4.85 19.01; C148 1.04 3.65 19.81; H149 2.88 6.27 18.81; H150 3.41 4.61 19.20; H151 2.67 5.61 20.44; H152 0.14 3.16 19.45; H153 0.91 3.92 20.86; H154 1.88 2.95 19.73", "the surface after the step": "Si89 0.01 6.14 15.36; Si91 2.68 4.61 15.26; O117 -0.03 6.16 16.99; H118 3.27 5.21 17.31; O121 2.73 4.52 16.89; Si133 0.02 6.13 18.65; C134 -1.25 4.97 19.38; H135 -1.27 3.98 18.92; H136 -0.98 4.84 20.43; H137 -2.27 5.36 19.37; C138 1.67 5.64 19.36; H139 1.60 5.77 20.44; H140 2.48 6.27 19.00; H141 1.91 4.60 19.16; C142 -0.38 7.80 19.41; H143 0.40 8.55 19.28; H144 -0.48 7.62 20.49; H145 -1.33 8.21 19.07"}, "notes_on_the_results": {"doubts": ["At the path's start O121–H122 parted already. No saddle was located for that, and one may lie higher."]}}], "rates": {"about": "Rates are by transition-state theory, from each named method's energies on r²SCAN+rVV10's structures, with a value for each temperature. The spread is the range of the methods' logarithms. rev-vdW-DF2 and optB88-vdW are close kin, so their agreement shows little. Gases are ideal, with their translation, rigid rotation, symmetry number and spin. Calculated vibrations are r²SCAN+rVV10's harmonic ones, of the whole molecule and of the surface's light atoms that it engages. A small imaginary one counts as real, and any under 50 cm⁻¹ is raised to that. Every site is taken to cover 0.2 nm², to match the calculated one, to ignore its neighbours and to trap each molecule that strikes it while it's empty. Desorption follows from that by detailed balance. “At once” marks a constant over kT/h, about 10¹³ s⁻¹, where this theory fails and no spread is given. A reaction's rate is how fast an unreacted site is converted for good, if that were its only reaction. A product can fall back until its by-product leaves, or until a further step uses it up, which is assumed to take a second. Only the time that a site spends unreacted is counted, so a rate can exceed that step's. The rate includes the wait for a molecule, so it can't exceed the collisions, and methods that all reach that limit may still differ on the barrier. Tunnelling, other conformers and a weakly bound molecule's free gliding are left out, so the spread isn't the whole error. These are single steps on an ideal face, and not rates of growth.", "celsius": [150, 250, 350, 450], "gas_pressure_Pa": 10, "log10_collisions_with_a_site_per_second": [4.4, 4.3, 4.3, 4.3], "the_whole_molecule": {"vibrations": "calculated", "entropy_of_adsorption_J_per_mol_K_at_250_C_and_1_bar": -187, "desorption": {"log10_prefactor_per_second_at_250_C": 17.9, "arrhenius_activation_energy_eV_at_250_C": {"r²SCAN+rVV10": 0.53, "optB88-vdW": 0.67, "HSE06-D3(BJ)": 0.52, "ωB97M-V": 0.58}, "log10_rate_constant_per_second": {"r²SCAN+rVV10": [11.5, 12.7, "at once", "at once"], "rev-vdW-DF2": [12.5, "at once", "at once", "at once"], "optB88-vdW": [9.9, 11.4, 12.4, 13.2], "HSE06-D3(BJ)": [11.6, 12.8, "at once", "at once"], "ωB97M-V": [10.9, 12.3, "at once", "at once"], "spread": [2.6, null, null, null]}}, "log10_share_of_sites_taken_if_it_did_not_react": {"r²SCAN+rVV10": [-7.1, -8.4, -9.2, -9.8], "rev-vdW-DF2": [-8.1, -9.2, -9.9, -10.4], "optB88-vdW": [-5.5, -7.1, -8.2, -8.9], "HSE06-D3(BJ)": [-7.2, -8.5, -9.3, -9.9], "ωB97M-V": [-6.5, -7.9, -8.9, -9.5], "spread": [2.6, 2.1, 1.7, 1.5]}}, "reactions": [{"equation": "O–H* + SiMe₃(NMe₂) → O–SiMe₃* + HNMe₂", "vibrations": "calculated", "over_its_transition_state_from_the_bound_molecule": {"log10_prefactor_per_second_at_250_C": 8.6, "arrhenius_activation_energy_eV_at_250_C": {"r²SCAN+rVV10": 1.7, "rev-vdW-DF2": 1.72, "optB88-vdW": 1.72, "HSE06-D3(BJ)": 1.74, "ωB97M-V": 1.71}, "log10_rate_constant_per_second": {"r²SCAN+rVV10": [-11.6, -7.8, -5.1, -3.3], "rev-vdW-DF2": [-11.9, -7.9, -5.3, -3.4], "optB88-vdW": [-11.9, -8.0, -5.3, -3.4], "HSE06-D3(BJ)": [-12.1, -8.1, -5.4, -3.5], "ωB97M-V": [-11.7, -7.8, -5.2, -3.3], "spread": [0.5, 0.3, 0.3, 0.2]}}, "log10_reverse_rate_constant_per_second": {"r²SCAN+rVV10": [-12.7, -8.5, -5.7, -3.7], "rev-vdW-DF2": [-11.5, -7.6, -4.9, -3.0], "optB88-vdW": [-12.6, -8.5, -5.7, -3.7], "HSE06-D3(BJ)": [-13.1, -8.9, -6.1, -4.0], "ωB97M-V": [-13.3, -9.0, -6.2, -4.1], "spread": [1.8, 1.4, 1.3, 1.1]}, "desorption_of_its_by_product": {"log10_rate_constant_per_second": {"r²SCAN+rVV10": [12.6, "at once", "at once", "at once"], "rev-vdW-DF2": ["at once", "at once", "at once", "at once"], "optB88-vdW": [11.7, 12.5, 13.1, "at once"], "HSE06-D3(BJ)": ["at once", "at once", "at once", "at once"], "ωB97M-V": [12.3, 13.0, "at once", "at once"]}}, "log10_chance_that_a_colliding_molecule_reacts_before_it_leaves": {"r²SCAN+rVV10": [-23.1, -20.5, -18.7, -17.3], "rev-vdW-DF2": [-24.4, -21.5, -19.5, -18.1], "optB88-vdW": [-21.8, -19.4, -17.8, -16.6], "HSE06-D3(BJ)": [-23.7, -20.9, -19.0, -17.7], "ωB97M-V": [-22.7, -20.1, -18.3, -17.1], "spread": [2.6, 2.1, 1.7, 1.5]}, "log10_rate_per_site_per_second": {"r²SCAN+rVV10": [-18.7, -16.1, -14.4, -13.1], "rev-vdW-DF2": [-20.0, -17.2, -15.2, -13.8], "optB88-vdW": [-17.4, -15.1, -13.5, -12.3], "HSE06-D3(BJ)": [-19.3, -16.6, -14.8, -13.4], "ωB97M-V": [-18.3, -15.8, -14.1, -12.8], "spread": [2.6, 2.1, 1.7, 1.5]}}]}, "run_times": ["placing of the adsorbate's starts, by geometry alone: 6 s on 4 vCPUs (AMD EPYC).", "relaxations with a learned potential, and not DFT, 2 runs (154 atoms): 3 to 37 s each on one shared H100.", "anneals by molecular dynamics, and relaxations with a learned potential, and not DFT, 2 runs (144 to 154 atoms): 40 to 61 s each on one shared H100.", "search for poses with the learned potential PET-MAD-S 1.6.0 and D3 (154 atoms): 1,461 s on 16 vCPUs (AMD EPYC).", "r²SCAN+rVV10 relaxation, with the learned potential PET-MAD choosing the steps, 11 runs (132 to 154 atoms): 32 to 162 s each on 16 vCPUs (AMD EPYC, Intel Xeon).", "r²SCAN+rVV10 single point, with a search for lower electronic states, 9 runs (132 to 154 atoms): 42 to 174 s each on 16 vCPUs (AMD EPYC, Intel Xeon).", "r²SCAN+rVV10 relaxation of a molecule in the DFT code, with the learned potential PET-MAD choosing the steps, 2 runs (10 to 22 atoms): 24 to 37 s each on 8 vCPUs (AMD EPYC).", "r²SCAN+rVV10 single point of a molecule in the DFT code, with a search for lower electronic states, 2 runs (10 to 22 atoms): 21 to 38 s each on 8 vCPUs (AMD EPYC).", "search for the step's paths with the learned potential PET-MAD and D3(BJ) (154 atoms): 7,573 s on 16 vCPUs (AMD EPYC).", "first guesses at the step's saddles with the learned potential PET-MAD and D3(BJ) (154 atoms): 632 s on 16 vCPUs (AMD EPYC).", "searches for saddles and their ends with a learned potential, and not DFT, 2 runs (154 atoms): 8 to 292 s each on one shared H100.", "r²SCAN+rVV10 search for saddles and their ends in the DFT code, with the learned potential PET-MAD choosing the steps (154 atoms): 373 s on 32 vCPUs (AMD EPYC).", "rev-vdW-DF2 single point of a molecule in the DFT code, with a search for lower electronic states, 2 runs (10 to 22 atoms): 17 to 22 s each on 8 vCPUs (AMD EPYC).", "optB88-vdW single point of a molecule in the DFT code, with a search for lower electronic states, 2 runs (10 to 22 atoms): 18 to 22 s each on 8 vCPUs (AMD EPYC).", "HSE06-D3(BJ) single point of a molecule in the DFT code, with a search for lower electronic states (22 atoms): 11 s on one H200.", "ωB97M-V single point of a molecule in the DFT code, with a search for lower electronic states (22 atoms): 17 s on one H200.", "HSE06-D3(BJ) single point of a molecule in the DFT code, with a search for lower electronic states (10 atoms): 23 s on 8 vCPUs (AMD EPYC).", "ωB97M-V single point of a molecule in the DFT code, with a search for lower electronic states (10 atoms): 51 s on 8 vCPUs (AMD EPYC).", "rev-vdW-DF2 single point, with a search for lower electronic states, 2 runs (132 to 154 atoms): 31 to 46 s each on 16 vCPUs (AMD EPYC).", "optB88-vdW single point, with a search for lower electronic states, 2 runs (132 to 154 atoms): 33 to 134 s each on 16 vCPUs (AMD EPYC, Intel Xeon).", "HSE06-D3(BJ) single point, with a search for lower electronic states, 2 runs (132 to 154 atoms): 133 to 134 s each on 16 vCPUs (AMD EPYC).", "ωB97M-V single point, with a search for lower electronic states, 2 runs (132 to 154 atoms): 580 to 1,644 s each on 16 vCPUs (Intel Xeon).", "rev-vdW-DF2 single points on 4 structures in the DFT code, with a search for lower electronic states (154 atoms): 200 s on 16 vCPUs (Intel Xeon).", "optB88-vdW single points on 4 structures in the DFT code, with a search for lower electronic states (154 atoms): 182 s on 16 vCPUs (AMD EPYC).", "HSE06-D3(BJ) single points on 4 structures in the DFT code, with a search for lower electronic states (154 atoms): 542 s on 16 vCPUs (AMD EPYC).", "ωB97M-V single points on 4 structures in the DFT code, with a search for lower electronic states (154 atoms): 2,798 s on 16 vCPUs (Intel Xeon).", "r²SCAN+rVV10 force constants by finite differences in the DFT code, 11 runs (132 to 154 atoms): 164 to 1,354 s each on 16 vCPUs (AMD EPYC, Intel Xeon).", "r²SCAN+rVV10 force constants by finite differences in the DFT code, 2 runs (10 to 22 atoms): 513 to 930 s each on 8 vCPUs (AMD EPYC, Intel Xeon).", "single points of a molecule or a capped cluster in HSE06-D3(BJ), ωB97M-V, r²SCAN+rVV10, in a triple-zeta basis, in the DFT code, 7 runs (10 to 35 atoms): 13 to 100 s each on 8 vCPUs (AMD EPYC, Intel Xeon).", "CCSD(T) of a molecule or a capped cluster in a triple-zeta basis, with MP2 in a quadruple-zeta one, in the DFT code, 2 runs (10 to 13 atoms): 11 to 41 s each on 8 vCPUs (AMD EPYC).", "CCSD(T) of a molecule or a capped cluster in a triple-zeta basis, with MP2 in a quadruple-zeta one, in the DFT code, 2 runs (22 to 25 atoms): 114 to 275 s each on 16 vCPUs (AMD EPYC, Intel Xeon).", "CCSD(T) of a molecule or a capped cluster in a triple-zeta basis, with MP2 in a quadruple-zeta one, in the DFT code, 3 runs (35 atoms): 268 to 587 s each on 32 vCPUs (AMD EPYC, Intel Xeon)."]}